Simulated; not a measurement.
{"formula": "CsYHgI6", "space_group": "C2", "property": "relaxed structure and formation energy", "method": {"name": "r²SCAN+rVV10", "program": "our DFT code"}, "notes": ["The values with spin–orbit coupling rest on a further run, with no atom moved. All the others leave it out. In our tests on six compounds, our DFT code and VASP differed by 0.01 eV per atom on average in the coupling's effect on the formation energy.", "The hull is built from a list of measured and predicted phases of these elements, in the same method. Most of those were relaxed by a learned potential and then loosely by DFT, which in a few left the potential's cell as it was.", "In our tests the cohesive energies of 22 transition metals missed by 0.4 eV per atom on average, and a compound carries its elements' errors in proportion.", "A label such as I1 counts that element's sites, in the structure's order.", "Our list of phases has no other structure of this formula, so none was compared.", "The gap of a halide in r²SCAN+rVV10 is typically 25 to 35% too narrow, by our tests.", "With spin–orbit coupling a gap in r²SCAN+rVV10 is usually too narrow, so it needn't be nearer the real one than the gap without."], "values": {"formation_energy_eV_per_atom": -1.184, "energy_above_hull_meV_per_atom": 64, "cohesive_energy_eV_per_atom": 2.8, "band_gap_eV": 2.19, "gap_is_direct": false, "least_direct_gap_eV": 2.24, "density_g_per_cm3": 4.56, "volume_Å3_per_atom": 47.88, "magnetic_order": "none", "formation_energy_with_spin_orbit_eV_per_atom": -1.171, "band_gap_with_spin_orbit_eV": 2.01, "least_direct_gap_with_spin_orbit_eV": 2.03, "dimensions_of_bonding": 3, "is_polar": true, "nearest_neighbours_Å": {"Hg–I": 2.74, "Y–I": 2.96, "Cs–I": 3.76}, "neighbours": {"Cs": "6 I (2 at 3.76, 2 at 3.81 and 2 at 3.83 Å) [CsI₆ octahedron, angles 73 to 101°]", "Y": "6 I (2 at 2.96, 2 at 3.02 and 2 at 3.13 Å) [YI₆ octahedron, angles 80 to 104°]", "Hg": "4 I (2 at 2.74 and 2 at 3.03 Å) [HgI₄, with angles of 86, 100, 104 and 146°]", "I1": "1 Y at 3.02 Å, 1 Hg at 3.03 Å and 1 Cs at 3.81 Å", "I2": "1 Hg at 2.74 Å, 1 Y at 3.13 Å and 1 Cs at 3.83 Å", "I3": "1 Y at 2.96 Å and 1 Cs at 3.76 Å"}, "lowest_mixture_of_other_formulas": [{"formula": "Cs3YI6", "space_group": "P4_2/m", "share_of_atoms": 0.37, "formation_energy_eV_per_atom": -1.773, "structure_is_by_analogy": true}, {"formula": "HgI2", "space_group": "Cmc2_1", "share_of_atoms": 0.333, "formation_energy_eV_per_atom": -0.332, "structure_is_from": "the Materials Project"}, {"formula": "YI3", "space_group": "R-3", "share_of_atoms": 0.296, "formation_energy_eV_per_atom": -1.624, "structure_is_from": "the Materials Project"}], "energy_above_that_mixture_meV_per_atom": 64}, "structure": {"cell": {"a": 7.613, "b": 14.372, "c": 7.947, "beta": 97.61}, "sites": [["Cs", "2a", 0, 0, 0], ["Y", "2b", 0, 0.3328, 0.5], ["Hg", "2b", 0, 0.6402, 0.5], ["I", "4c", 0.156, 0.4863, 0.3062], ["I", "4c", 0.2045, 0.1952, 0.2897], ["I", "4c", 0.2189, 0.7897, 0.2173]], "relaxed_in": "r²SCAN+rVV10", "before_relaxation": {"source": "a calculated one from the Alexandria database", "space_group": "C2", "cell": {"a": 7.759, "b": 14.684, "c": 8.38, "beta": 97.42}, "sites": [["Cs", "2a", 0, 0, 0], ["Y", "2b", 0, 0.3333, 0.5], ["Hg", "2b", 0, 0.6339, 0.5], ["I", "4c", 0.1637, 0.485, 0.3214], ["I", "4c", 0.2098, 0.199, 0.3009], ["I", "4c", 0.2317, 0.7937, 0.2241]]}}, "notes_on_the_results": {"notes": ["DFT reaches this structure both by itself and after a learned potential has taken the relaxation's first steps. No distortion of lower symmetry was looked for, except any that an order of spins or orbitals brings, so the crystal may be unstable against one.", "Through its 6 I, Y shares an edge with 1 Hg, and corners with 2 Hg. Through its 4 I, Hg shares an edge with 1 Y, and corners with 2 Y. That count leaves out Cs.", "The formation energy is relative to bcc Cs, hcp Y (ferromagnetic in r²SCAN+rVV10, unlike the real metal; the moments lower that metal by about 40 meV per Y atom), solid Hg and solid I₂.", "No moments survive from a start with parallel spins.", "The band gap is indirect, from a point near k = (0, 0.67, 0) to Γ. At their nearest, the two edges' k-points lie 0.29 Å⁻¹ apart. The least direct gap lies at Γ. Here k is in the reciprocal axes of the conventional cell."], "on_the_method": {"known_error": "On compounds with a large volume per atom in our tests, it missed measured formation enthalpies by 0.06 eV per atom and volumes by 1.7% on average. Its competing phases and elements may have used any of our builds. Put on one zero, their energies agreed within 0.13 meV per atom in nine of ten, but about one magnetic run in fifty ended in another state."}}, "run_times": {"relaxation_and_ground_state": ["The learned potential PET-MAD, first guess at the structure, which DFT may not use (9 atoms): 16 s on 4 vCPUs (AMD EPYC).", "Our DFT code, r²SCAN+rVV10 single point, 3 runs (9 atoms, 3×3×3 k-mesh): from 19 s to 38 s (spin-polarised) on 4 vCPUs (Intel Xeon), summing to 86 s.", "Our DFT code, r²SCAN+rVV10 relaxation, 2 runs (9 atoms): 15 s (3×3×3 k-mesh, 11 steps) and 19 s (96 k-points, 2 steps) on 16 vCPUs (Intel Xeon).", "Our DFT code, r²SCAN+rVV10 relaxation (9 atoms, 18 k-points, 6 steps): 27 s on 4 vCPUs (Intel Xeon).", "Our DFT code, r²SCAN+rVV10 single point with band energies (9 atoms, 3×3×3 k-mesh, bands at 81 k-points): 20 s on 16 vCPUs (Intel Xeon).", "Our DFT code, r²SCAN+rVV10 single point with band energies (9 atoms, 3×3×3 k-mesh, bands at 19 k-points): 25 s on 4 vCPUs (Intel Xeon).", "Our DFT code, r²SCAN+rVV10+SOC single point with band energies, 2 runs (9 atoms, 3×3×3 k-mesh): 26 s (with a search for the band edges over many further k-points) and 38 s (bands at 13 k-points) on 16 vCPUs (Intel Xeon).", "Together these used 42 vCPU-minutes."]}}